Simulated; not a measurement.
{"formula": "HfZr2NiCu2In3", "space_group": "Amm2", "property": "optical response and colour of a metal", "method": {"name": "r²SCAN", "program": "dft", "known_error": "In our tests on 21 metals, its reflectance near 633 nm missed the measured one by 4 percentage points in the median, but by 19 to 28 in copper, TiN and AuAl₂, and in an earlier test by 38 in VN."}, "notes": ["The spectrum is that of independent particles, without local fields or spin–orbit coupling. The free electrons' damping isn't calculated, but taken as 0.1 eV. The transitions between bands are smeared by 0.1 eV, and their lifetimes, which would smooth peaks and dips, are left out.", "A reflectance is a flat surface's at normal incidence, and the colour is that of its mirror reflection in daylight. They and ε are means over polarisations. The film is free-standing and has that mean ε, and the sunlight is AM1.5G. The sphere is far smaller than the wavelength, and a value for a range is a mean over photon energy.", "r²SCAN puts the filled d bands of Cu too high, so any transitions from them begin too low, in a true metal by some tenths of an eV.", "The lowest plasmon is taken as the first energy at which ε₁ rises through zero with an ε₂ under 2, or under 5 if that zero is sharp. The strongest peak of energy loss can lie far higher. Over 8 eV ε₁ often grazes zero, so the plasmon can be many eV wide, and another zero could have counted. Its energy hasn't been tested against measurement."], "structure": {"cell": {"a": 4.01, "b": 11.8, "c": 6.864}, "sites": [["Hf", "2a", 0, 0, 0], ["Zr", "4d", 0, 0.2043, 0.3882], ["Ni", "2a", 0, 0, 0.5978], ["Cu", "4e", 0.5, 0.1646, 0.0912], ["In", "2b", 0.5, 0, 0.3393], ["In", "4e", 0.5, 0.1282, 0.7192]], "relaxed_in": "r²SCAN", "starting_structure": "a calculated one from the Open Quantum Materials Database"}, "values": {"unscreened_plasma_energy_of_free_electrons_eV": 2.4, "least_unscreened_plasma_energy_over_polarisations_eV": 1.79, "polarisation_of_plasmon_and_onset": "along a", "lowest_plasmon_eV": 14.08, "interband_onset_eV": null, "reflectance_percent": {"450 nm": 46, "550 nm": 52, "633 nm": 52, "650 nm": 52}, "permittivity_at_633_nm": {"ε1": 3.4, "ε2": 21}, "interband_ε2": {"0.5 eV": 51, "0.75 eV": 33, "1 eV": 31, "1.25 eV": 33, "1.5 eV": 28, "2 eV": 21, "3 eV": 14, "5 eV": 10}, "colour_CIELAB": {"L*": 78, "a*": -4, "b*": 5, "C*": 6}, "sunlight_absorbed_by_an_opaque_piece_percent": 45, "daylight_through_a_10_nm_film_percent": 22, "width_of_hyperbolic_range_eV": 0.0, "absorption_of_a_small_sphere_in_water_um2_per_um3": {"400 to 700 nm": 15, "700 to 1350 nm": 4.9}, "mean_interband_ε2_from_800_to_2500_nm": 34}, "ground_state": {"method": "r²SCAN", "program": "dft", "energy_above_hull_meV_per_atom": 34, "magnetic_order": "none"}, "notes_on_the_results": {"notes": ["The free electrons' plasma energy is 2.40 eV (3.2 along a, 1.8 along b and 1.9 along c). The plasmon is given for light polarised along a, where the crystal conducts best. That polarisation's ε₁ first rises through zero at 1.04 eV, but with an ε₂ of 16 that is too damped to count as a plasmon. The lowest zero that is sharp, or has little loss, is the plasmon at 14.08 eV.", "For light polarised along a, the ε₂ of the transitions between bands is already over 1 at 0.3 eV, the lowest energy that is looked at, so no onset is given. A clear window, in which it stays under 1 just above the plasmon, is looked for only where the plasmon lies under 5 eV.", "At 633 nm, depending on the polarisation, it reflects 49% along a, 54% along b and 54% along c, a contrast of 5 points.", "The absorption of a small sphere of it in water has no strong, clear peak between 0.5 and 5 eV, but rises to 48 μm² per μm³ by 5 eV. The sphere's plasmon needs ε₁ near −3.5 and a small ε₂.", "From 2.53 eV to 3.49 eV, ε₁ is negative for one polarisation and positive for another, and that is the widest of several such stretches. But to count as hyperbolic it has to be larger in size than ε₂ in both, and no such range is 0.05 eV wide. Within that stretch it comes nearest at 3.24 eV, where ε is 2.2 + 11i along a, −2.0 + 12i along b and −2.5 + 12i along c."]}, "run_times": {"this_property": ["r²SCAN single point with independent-particle optics (9 atoms, 384 k-points, 192-point k-mesh for the optics, 141 bands, k·p interpolation between the k-points): 2.9 min on 4 vCPUs (Intel Xeon)."]}}